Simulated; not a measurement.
{"formula": "PuSeBr", "space_group": "Pmmn", "property": "relaxed structure and formation energy", "method": {"name": "r²SCAN+rVV10", "program": "dft", "known_error": "On compounds of Pa to Cm in our tests, with or without rVV10, it missed over 50 measured formation enthalpies by 0.07 to 0.08 eV per atom and 147 volumes by 2.2% on average."}, "notes": ["A learned potential took the relaxation's first steps, and DFT finished it. No distortion of lower symmetry was looked for, except any that an order of spins or orbitals brings, so the crystal may be unstable against one.", "The values with spin–orbit coupling rest on a further run, with no atom moved and the spins started along c. All the others leave it out. With Pa to Cm we haven't tested the coupling's effect on the formation energy against measurement, and it can differ much between functionals and between programs.", "The hull is built from a list of measured and predicted phases of these elements, in the same method. Most of those were relaxed by a learned potential and then loosely by DFT, which in a few left the potential's cell as it was.", "In our tests the cohesive energies of Th to Cm missed by up to 1 eV per atom.", "The density takes Pu's mass number as 244.", "Our list of phases has no other structure of this formula, so none was compared.", "A partly filled 5f shell has several states in r²SCAN, and a calculation can end in one that is up to 0.1 eV per atom above the lowest, with another gap and another ranking of the magnetic orders.", "The moments on plutonium are the spins alone, without the orbital moment, which opposes the spin and is usually as large or larger. The real moments on plutonium, and their order, may be quite different, or they may vanish. With five 5f electrons plutonium's real moment is about 1 μB at most, and with six it is zero, so a larger spin here doesn't mean a larger real moment.", "Plutonium has no stable isotope, so this crystal is radioactive.", "r²SCAN+rVV10 can choose the wrong magnetic order, or give one to a crystal that really has none."], "values": {"formation_energy_eV_per_atom": -1.882, "energy_above_hull_meV_per_atom": 50, "cohesive_energy_eV_per_atom": 4.51, "band_gap_eV": 0.73, "gap_is_direct": false, "least_direct_gap_eV": 0.75, "density_g_per_cm3": 6.92, "volume_Å3_per_atom": 32.21, "magnetic_order": "antiferromagnetic", "kind_of_order_is_decided_in_this_method": true, "net_moment_μB_per_formula_unit": 0.0, "formation_energy_with_spin_orbit_eV_per_atom": -1.853, "band_gap_with_spin_orbit_eV": 0.65, "dimensions_of_bonding": 2, "is_polar": false, "nearest_neighbours_Å": {"Pu–Br": 2.89, "Pu–Se": 2.91}, "neighbours": {"Pu": "2 Br at 2.89 Å and 4 Se (2 at 2.91 and 2 at 2.92 Å) [PuBr₂Se₄ octahedron, angles 83 to 97°]", "Se": "4 Pu (2 at 2.91 and 2 at 2.92 Å)", "Br": "2 Pu at 2.89 Å (97° apart)"}, "lowest_mixture_of_other_formulas": [{"formula": "Pu2Se3", "space_group": "Pnma", "share_of_atoms": 0.556, "formation_energy_eV_per_atom": -1.929, "structure_is_from": "the Materials Project"}, {"formula": "PuBr3", "space_group": "C2/m", "share_of_atoms": 0.444, "formation_energy_eV_per_atom": -1.936, "structure_is_from": "the Materials Project"}], "energy_above_that_mixture_meV_per_atom": 50}, "structure": {"origin_choice": 2, "cell": {"a": 4.315, "b": 5.72, "c": 7.829}, "sites": [["Pu", "2a", 0.25, 0.25, 0.1614], ["Se", "2b", 0.25, 0.75, 0.0905], ["Br", "2b", 0.25, 0.75, 0.5931]], "relaxed_in": "r²SCAN+rVV10", "before_relaxation": {"source": "a calculated one from the Alexandria database", "space_group": "Pmmn", "origin_choice": 2, "cell": {"a": 4.236, "b": 5.648, "c": 8.81}, "sites": [["Pu", "2a", 0.25, 0.25, 0.1395], ["Se", "2b", 0.25, 0.75, 0.0853], ["Br", "2b", 0.25, 0.75, 0.6389]]}}, "notes_on_the_results": {"notes": ["Through its 4 Se and 2 Br, Pu shares edges with 6 Pu, and corners with 2 Pu (Pu–Se–Pu 158°).", "The strongest bonds, judged by their lengths, form layers, and the shortest contact between those is Br–Br at 3.87 Å.", "The formation energy is relative to distorted δ-Pu (not its usual form, antiferromagnetic in r²SCAN+rVV10, unlike the real metal), trigonal Se and solid Br₂.", "Its gap is called direct or indirect in the zone of the magnetic cell, which is twice as large as the crystal's primitive cell and folds its bands. r²SCAN puts the filled 5f levels of plutonium too high and the empty ones too low, so the real gap may be much wider than r²SCAN's."]}, "run_times": {"relaxation_and_ground_state": ["The learned potential PET-OMat, first guess at the structure, which DFT may not use (6 atoms): 11 s on 4 vCPUs (AMD EPYC).", "r²SCAN+rVV10 single point, 12 runs (spin-polarised): from 46 s (6 atoms, 48 k-points) to 3.2 min (6 atoms, 256 k-points) on 4 vCPUs (Intel Xeon), summing to 15 min.", "r²SCAN+rVV10 single point, 7 runs (spin-polarised, light settings): from 22 s (12 atoms, 48 k-points) to 2.2 min (24 atoms, 24 k-points) on 16 vCPUs, summing to 7.5 min.", "r²SCAN+rVV10 relaxation, 6 runs (spin-polarised): from 27 s (6 atoms, 210 k-points, 2 steps) to 4.3 min (6 atoms, 180 k-points, 11 steps) on 16 vCPUs, summing to 11 min.", "r²SCAN+rVV10 single point with band energies, 3 runs (12 atoms, spin-polarised): from 34 s (112 k-points, bands at 8 k-points) to 39 s (112 k-points, bands at 85 k-points) on 16 vCPUs, summing to 1.9 min.", "r²SCAN+rVV10+SOC single point with band energies (12 atoms, 40 k-points, bands at 10 k-points): 5.2 min on 16 vCPUs (Intel Xeon).", "Together these used 7.8 vCPU-hours."]}}